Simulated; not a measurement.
{"fragment": "NH2", "formula": "H2N", "face": "Ni(111)", "about": "Part of a network of reactions for the thermal atomic layer deposition of Ni on itself. The slab was cut from the crystal at rev-vdW-DF2's lattice (a = 3.497 Å), and is 6.1 Å thick, with its lowest 50% of atoms held. It's a magnet in rev-vdW-DF2, with up to 0.7 μB on an atom, and the learned potentials that proposed its structures take no spin. In rev-vdW-DF2's tests of this slab with Cl, CO and an adatom, a finer k-mesh than the energies' moved an energy of adsorption by up to 0.01 eV (0.8%), a wider cell (where the site was the same) by 0.007 eV (0.4%), and more held layers by 0.01 eV (0.6%), where the percentages are of those energies' mean size. r²SCAN+rVV10 makes the clean slab a stronger magnet than rev-vdW-DF2 does (0.81 μB an atom against 0.65), and can stand apart on it: counted from CH₄ and H₂, it puts a C atom 0.48 eV higher, against at most 0.13 on the pure metals without spin.", "method": "Plane-wave PAW DFT. rev-vdW-DF2 made the structures and vibrations, from starts that learned potentials proposed, and r²SCAN+rVV10, optB88-vdW and RPBE are single points on those structures. optB88-vdW is close kin to rev-vdW-DF2, so their agreement shows little, and RPBE has no dispersion, so it binds large fragments too weakly. A star marks what is adsorbed. Each fragment is alone in its cell on a clean face, where a film that grows is crowded and rough. Energies are electronic, with no zero-point energy unless they say so. The slab is Ni64, with its lowest 32 atoms held, in a cell of 0.85 nm² by 22.5 Å, with a dipole correction. Its k-mesh is 2×2 shifted for structures and 3×3 shifted for energies, which are extrapolated from a Gaussian smearing of 0.2 eV. Each energy had a search for lower electronic states. rev-vdW-DF2's also tested for a magnet, and the other methods have spin only where it found one. Free molecules and solids were relaxed in rev-vdW-DF2 too, in cells and meshes of their own, and each method has one cutoff for them and the slab. Atoms count as bonded within 1.22 times the sum of their covalent radii plus 0.1 Å, and hollows of different stacking aren't told apart. Wavenumbers are with the slab held still, so by the reduced mass the stretch of a bond to one of its atoms is too low, by up to about half where that atom is much the lighter.", "search": "The learned potential PET-MAD relaxed 32 starts, which were made by docking it at random sites. It then tried 16 changes to the lowest. Another learned potential relaxed 96 more starts. DFT relaxed 2 of the proposed structures.", "known_errors": ["Against 9 binding energies of H, O and small molecules on Ru, Rh and Ir, derived from measurements, the mean absolute error was 0.33 eV (29% of the mean size) in rev-vdW-DF2, 0.49 (43%) in r²SCAN+rVV10, 0.33 (29%) in optB88-vdW and 0.29 (25%) in RPBE. In rev-vdW-DF2, all of them were too strong. RPBE's error is mostly that of NH₃ and two alkanes, which it binds too weakly or not at all. In rev-vdW-DF2, 7 differences between them of over 0.2 eV (0.61 on average) were 25% off, and 100% had the right sign. So rev-vdW-DF2 missed our pass mark (0.2 eV and 25%, with differences under 50% off and 85% right in sign). Trends between faces are barely tested. No measured case had a halogen, a precursor or a large ligand, or was on Mo or a compound.", "A random 75 early fragments were searched again, about three times as hard and from another seed. In rev-vdW-DF2 that found a state over 0.1 eV lower (3% of a mean formation energy) in 6 of them, by at most 0.8 eV. The larger ones among them had had about 50 to 65 starts on PET-MAD, where later ones have 112."], "formation_energy_eV": {"reaction": "NH3(g) → NH2* + 0.5 H2(g)", "rev-vdW-DF2": -0.42, "r²SCAN+rVV10": -0.5, "optB88-vdW": -0.43, "RPBE": 0.13, "range": "0.63 eV, 170% of their mean size (0.08 eV without RPBE)", "signs": "differ, but only by RPBE's"}, "in_rev-vdW-DF2": {"bonded": "N to 2 Ni", "bonds_to_the_slab_Å": {"N1–Ni(s)": [1.92, 1.92]}, "own_bonds_Å": {"N1–H2": 1.02, "N1–H3": 1.02}, "bader_charge_e": -0.33, "bader_charges_e": {"N1": -1.06, "H2": 0.36, "H3": 0.37}, "work_function_eV": {"clean": 5.33, "with_it": 4.79}, "d_band_centre_of_the_bonded_atoms_when_clean_eV": -1.46, "moment_of_the_cell_μB": {"clean": 41.45, "with_it": 41.17}, "largest_move_of_a_slab_atom_Å": 0.13, "wavenumbers_cm-1": "141 330 475 571 623 672 1500 3324 3402", "structure_Å": "N1 0.00 0.00 1.59; H2 -0.01 -0.84 2.18; H3 0.00 0.81 2.21; Ni(s) -1.24 0.07 0.13; Ni(s) 1.24 0.06 0.13"}, "run_times": ["a search for a fragment's poses with the learned potential PET-MAD (67 atoms): 70 s on 16 vCPUs (AMD EPYC).", "relaxations with a learned potential, and not DFT (67 atoms): 8 s on one shared H100.", "rev-vdW-DF2 relaxation of a slab, 3 runs (64 to 67 atoms): 78 to 501 s each on 16 vCPUs (AMD EPYC, Intel Xeon).", "rev-vdW-DF2 single point on a slab, with a search for lower electronic states, 3 runs (64 to 67 atoms): 145 to 284 s each on 16 vCPUs (AMD EPYC, Intel Xeon).", "r²SCAN+rVV10 single point on a slab, with a search for lower electronic states, 2 runs (64 to 67 atoms): 550 to 555 s each on 16 vCPUs (AMD EPYC, Intel Xeon).", "optB88-vdW single point on a slab, with a search for lower electronic states, 2 runs (64 to 67 atoms): 158 to 618 s each on 16 vCPUs (AMD EPYC, Intel Xeon).", "RPBE single point on a slab, with a search for lower electronic states, 2 runs (64 to 67 atoms): 204 to 316 s each on 16 vCPUs (Intel Xeon).", "rev-vdW-DF2 force constants of an adsorbate by finite differences in the DFT code (67 atoms): 548 s on 16 vCPUs (Intel Xeon)."]}